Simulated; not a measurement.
{"material": "amorphous SiO₂/largely crystalline HfO₂ with an oxide layer of 75% V and 25% Lu", "family": "dipole layers between amorphous silica and largely crystalline hafnia", "design": {"dopant": "Lu", "codopant": "V", "share": 75}, "added_cations_1e14_per_cm2": {"Lu": 1.81, "V": 5.44}, "method": "Learned potentials made this structure. NEP89 quenched the two films, and PET-MAD relaxed them, and then, with every mass set to 25 u, melted the middle of the stack at 5000 K, held it at 3200 K for 4.5 ps, cooled it to 1400 K in 9 ps and then to 100 K, and relaxed it. r²SCAN at 500 eV (PAW, Γ point, dipole correction) then relaxed it for up to 12 steps, towards 0.12 eV/Å. Atoms tagged 0 stayed where the potentials put them, and those tagged 2 moved as one body. The undoped stacks' and crystalline oxides' values were calculated beforehand in the DFT code, with the same PAW files. A threshold shift is the vacuum step of a blank, which is the same stack with a layer of HfO₂, less this stack's.", "check_against_measurements": "This method missed its check: for six elements, differences between mean shifts were 0.32 V off, where 0.25 was allowed and predicting no change gives 0.44. That supports a large change's direction, and not its size. The other quantities are unchecked. No measured shift was compared for Lu. No measured shift was compared for V.", "limits": "There is no silicon channel, gate metal or fixed charge, and the layer was put at the interface by hand. The potentials have no explicit long-range electrostatics. PET-MAD's energies favour large dipoles more than r²SCAN's do, so it probably exaggerates differences between layers. The slab's free faces can set its gap. The melt's height is fixed by an assumed volume for each oxide, which the added thickness mostly repeats.", "note": "This is one small glass. Its step scatters from glass to glass by 0.6 to 1.2 V, depending on the layer, so only the mean of many is a prediction. A state's shares are as the DFT code divides it among the atoms, and another division would give other shares.", "zero_of_the_shifts": "The blank only adds HfO₂ to HfO₂, which should shift nothing, yet its vacuum step lies 0.26 ± 0.05 V from that of the stack with no layer, for an unknown cause. So the zero of these shifts is unsure by about that much, and those from the blank were mostly more negative than the measured ones. This layer's mean shift is negative from the blank and positive from the stack with no layer, so the calculation doesn't show which way it moves a threshold.", "threshold_shift_of_all_cells_V": {"mean": -0.112, "standard_error": 0.066, "cells": 127, "mean_from_the_stack_with_no_layer": 0.15}, "r2SCAN": {"vacuum_step_hafnia_less_silica_eV": -1.792, "slab_gap_eV": 1.686, "highest_filled_state_shares": {"Si": 0.03, "O": 0.91, "Hf": 0.01, "V": 0.0, "Lu": 0.05}, "lowest_empty_state_shares": {"Si": 0.0, "O": 0.24, "Hf": 0.03, "V": 0.73, "Lu": 0.0}, "threshold_shift_V": 0.94, "largest_force_left_eV_per_angstrom": 0.105, "dopants": {"Lu": {"effective_coordination_number": 4.43, "oxygen_bond_angstrom": 2.137, "share_of_its_oxygens_on_Si": 0.56, "share_of_its_oxygens_on_Hf": 0.44}, "V": {"effective_coordination_number": 4.34, "oxygen_bond_angstrom": 1.754, "share_of_its_oxygens_on_Si": 0.04, "share_of_its_oxygens_on_Hf": 0.88}}, "Si_O_Si_bridges": 44, "oxygens_on_one_Si": 8, "O_O_bonds": 0}, "structure_from_the_learned_potentials": {"cell_angstrom": [10.5, 10.5, 30.0], "elements": "Si O Si O O O O O O Si O O O O Si Si O Si O Si O O O O Si O Si Si O O Si O O Si Si Si O O O Si O Si O O O Si Si Si Si O O O O O O O O O O O Si Si O O Si O O Si O O O O O O O Hf Hf O O Hf O O O Hf O O Hf O Hf O O Hf O Hf O O Hf Hf O O Hf O O Hf O O O O Hf Hf Hf O O O O O Hf O Hf O O O O O O O O Hf Hf O O O Hf Hf Hf O O O O O O Hf Hf O O O O O V Lu V O O O O O O V O O V O O Lu V O O O V O", "tags": "00010100001101010001111001111001111101100101001000011001000111011110001111212111112121212121211111221211212122221112212222211211122122121222122211111111111111111111111111", "positions_angstrom": [[9.522, 5.212, 6.551], [1.116, 10.161, 7.761], [8.882, 2.516, 6.544], [1.252, 0.109, 11.808], [2.77, 6.05, 5.718], [10.293, 1.814, 19.055], [8.828, 3.955, 5.767], [6.67, 3.954, 9.117], [2.35, 8.626, 5.836], [1.227, 9.735, 6.172], [9.392, 5.572, 12.676], [8.629, 5.721, 15.271], [7.623, 1.512, 6.277], [4.409, 8.243, 10.248], [9.323, 7.994, 6.49], [3.559, 4.458, 9.267], [2.025, 3.406, 5.456], [4.542, 7.228, 9.001], [2.175, 1.933, 7.506], [2.725, 0.68, 11.331], [6.405, 9.914, 10.508], [8.968, 0.116, 10.882], [0.406, 1.209, 9.626], [5.944, 7.46, 8.183], [6.15, 8.318, 6.803], [2.346, 4.338, 13.331], [9.178, 6.51, 13.978], [9.866, 7.789, 9.601], [2.861, 0.562, 9.7], [8.635, 5.38, 7.918], [1.447, 2.0, 6.049], [6.39, 5.754, 12.76], [6.327, 2.318, 11.055], [5.138, 9.244, 11.285], [9.918, 5.105, 11.238], [2.046, 3.733, 11.821], [1.71, 0.561, 5.328], [4.287, 3.06, 9.496], [2.91, 8.103, 13.7], [3.375, 7.465, 6.286], [9.518, 6.581, 5.708], [6.533, 7.199, 13.37], [7.717, 8.217, 6.383], [4.536, 5.719, 9.499], [3.365, 7.484, 7.912], [2.111, 4.739, 6.432], [0.079, 10.481, 10.675], [8.258, 4.146, 8.894], [6.875, 0.624, 7.443], [3.033, 4.495, 7.728], [9.944, 7.774, 7.996], [4.03, 10.329, 11.861], [10.034, 4.525, 19.281], [5.924, 9.937, 6.895], [8.842, 2.826, 8.142], [8.34, 8.274, 9.928], [4.935, 7.755, 5.831], [0.576, 4.932, 6.93], [10.242, 9.147, 5.802], [0.334, 8.967, 10.136], [7.905, 9.853, 9.882], [5.842, 2.643, 9.589], [5.98, 1.523, 8.435], [10.319, 6.401, 10.326], [3.65, 3.876, 14.347], [8.757, 4.34, 10.419], [8.095, 7.656, 13.506], [1.67, 0.915, 8.659], [10.326, 1.927, 6.172], [8.086, 10.448, 8.288], [2.546, 4.577, 10.524], [3.968, 5.353, 14.925], [6.662, 5.706, 19.664], [3.045, 4.124, 18.846], [1.412, 4.708, 24.667], [4.284, 8.948, 14.667], [8.417, 6.153, 23.137], [9.232, 8.459, 16.606], [5.538, 7.201, 17.789], [3.108, 7.822, 20.606], [8.336, 3.748, 20.955], [8.376, 5.773, 17.823], [6.66, 2.317, 22.661], [3.073, 2.658, 20.365], [1.405, 2.264, 24.604], [9.929, 9.708, 19.556], [3.161, 3.56, 24.243], [8.411, 0.132, 17.953], [6.662, 3.567, 24.248], [7.359, 3.458, 18.701], [4.915, 9.958, 24.664], [10.236, 2.922, 20.629], [10.159, 7.56, 22.646], [4.698, 5.303, 19.085], [4.751, 1.091, 20.893], [1.37, 6.58, 20.964], [3.848, 1.437, 16.742], [1.121, 0.378, 19.079], [6.665, 10.287, 22.85], [8.418, 9.965, 24.661], [6.717, 2.608, 20.538], [3.165, 5.031, 22.852], [0.04, 7.073, 18.747], [6.703, 7.522, 20.58], [10.161, 10.286, 22.84], [1.727, 9.14, 20.14], [3.16, 2.31, 22.656], [0.089, 7.045, 14.613], [4.915, 0.901, 23.141], [10.165, 8.814, 24.23], [1.413, 0.898, 23.129], [10.154, 2.314, 22.65], [3.432, 10.407, 15.689], [5.051, 4.93, 17.126], [1.476, 1.292, 20.964], [8.413, 2.272, 24.613], [4.915, 6.149, 23.14], [3.629, 7.547, 16.15], [3.166, 8.812, 24.234], [6.675, 7.565, 22.655], [3.168, 7.558, 22.651], [3.167, 10.283, 22.843], [4.909, 4.71, 24.672], [6.697, 0.95, 19.38], [4.83, 6.465, 21.002], [1.414, 7.517, 24.599], [0.515, 0.009, 17.088], [1.397, 5.417, 19.001], [9.854, 6.555, 16.701], [8.424, 7.521, 24.612], [6.664, 5.038, 22.858], [5.631, 8.398, 12.614], [8.413, 0.905, 23.135], [1.414, 6.144, 23.133], [10.21, 7.884, 20.513], [4.908, 2.267, 24.617], [8.582, 6.549, 20.871], [4.92, 7.518, 24.61], [8.414, 4.715, 24.668], [10.164, 5.031, 22.847], [1.503, 3.898, 20.722], [6.67, 8.815, 24.24], [10.16, 3.561, 24.239], [1.416, 9.958, 24.654], [6.802, 9.122, 19.265], [3.218, 2.856, 15.542], [4.857, 8.941, 20.718], [4.44, 10.271, 18.319], [9.383, 10.136, 16.699], [6.538, 3.64, 12.635], [8.196, 4.833, 19.203], [8.533, 0.374, 15.361], [4.736, 3.246, 13.401], [5.927, 10.398, 14.355], [5.836, 1.554, 16.439], [0.458, 3.919, 11.592], [2.76, 1.554, 18.588], [5.328, 10.299, 19.667], [1.16, 5.678, 16.9], [8.298, 8.985, 21.055], [6.872, 1.05, 15.114], [3.125, 6.658, 18.999], [5.863, 7.398, 14.905], [2.178, 6.512, 14.845], [5.058, 6.501, 16.372], [2.646, 2.231, 11.791], [4.975, 3.635, 20.377], [8.441, 1.109, 21.003], [8.256, 10.254, 19.827], [7.255, 2.334, 14.143]]}, "structure_after_r2SCAN": {"cell_angstrom": [10.5, 10.5, 30.0], "elements": "Si O Si O O O O O O Si O O O O Si Si O Si O Si O O O O Si O Si Si O O Si O O Si Si Si O O O Si O Si O O O Si Si Si Si O O O O O O O O O O O Si Si O O Si O O Si O O O O O O O Hf Hf O O Hf O O O Hf O O Hf O Hf O O Hf O Hf O O Hf Hf O O Hf O O Hf O O O O Hf Hf Hf O O O O O Hf O Hf O O O O O O O O Hf Hf O O O Hf Hf Hf O O O O O O Hf Hf O O O O O V Lu V O O O O O O V O O V O O Lu V O O O V O", "tags": "00010100001101010001111001111001111101100101001000011001000111011110001111212111112121212121211111221211212122221112212222211211122122121222122211111111111111111111111111", "positions_angstrom": [[9.522, 5.212, 6.551], [1.116, 10.161, 7.761], [8.882, 2.516, 6.544], [1.229, 0.182, 11.813], [2.77, 6.05, 5.718], [10.344, 2.254, 18.714], [8.828, 3.955, 5.767], [6.67, 3.954, 9.117], [2.35, 8.626, 5.836], [1.227, 9.735, 6.172], [9.252, 5.586, 12.629], [8.598, 6.036, 15.166], [7.623, 1.512, 6.277], [4.385, 8.299, 10.206], [9.323, 7.994, 6.49], [3.558, 4.466, 9.253], [2.025, 3.406, 5.456], [4.542, 7.228, 9.001], [2.175, 1.933, 7.506], [2.69, 0.774, 11.341], [6.376, 9.991, 10.388], [8.948, 0.155, 10.886], [0.394, 1.223, 9.607], [5.944, 7.46, 8.183], [6.15, 8.318, 6.803], [2.391, 4.584, 13.196], [9.167, 6.695, 13.815], [9.852, 7.827, 9.6], [2.854, 0.61, 9.718], [8.635, 5.38, 7.918], [1.447, 2.0, 6.049], [6.392, 6.018, 12.604], [6.361, 2.303, 11.034], [5.106, 9.368, 11.171], [9.891, 5.145, 11.228], [2.03, 3.829, 11.784], [1.71, 0.561, 5.328], [4.297, 3.082, 9.518], [2.924, 8.389, 13.492], [3.375, 7.465, 6.286], [9.518, 6.581, 5.708], [6.584, 7.438, 13.232], [7.717, 8.217, 6.383], [4.528, 5.73, 9.532], [3.365, 7.484, 7.912], [2.111, 4.739, 6.432], [0.058, 10.519, 10.683], [8.258, 4.146, 8.894], [6.875, 0.624, 7.443], [3.033, 4.495, 7.728], [9.944, 7.774, 7.996], [4.031, 10.442, 11.84], [10.035, 4.946, 18.948], [5.924, 9.937, 6.895], [8.842, 2.826, 8.142], [8.328, 8.308, 9.933], [4.935, 7.755, 5.831], [0.576, 4.932, 6.93], [10.242, 9.147, 5.802], [0.319, 9.001, 10.152], [7.907, 9.889, 9.87], [5.844, 2.634, 9.586], [5.98, 1.523, 8.435], [10.298, 6.434, 10.323], [3.78, 4.238, 14.125], [8.731, 4.348, 10.427], [8.156, 7.87, 13.275], [1.67, 0.915, 8.659], [10.326, 1.927, 6.172], [8.086, 10.448, 8.288], [2.462, 4.59, 10.424], [4.063, 5.733, 14.668], [6.662, 6.074, 19.508], [3.068, 4.549, 18.582], [1.428, 5.176, 24.354], [4.332, 9.273, 14.368], [8.434, 6.621, 22.824], [9.358, 8.846, 16.256], [5.562, 7.59, 17.658], [3.13, 8.269, 20.293], [8.359, 4.188, 20.671], [8.316, 6.365, 17.657], [6.676, 2.785, 22.348], [3.088, 3.086, 20.064], [1.422, 2.732, 24.292], [9.962, 10.148, 19.257], [3.177, 4.028, 23.93], [8.458, 0.52, 17.637], [6.678, 4.035, 23.935], [7.371, 3.927, 18.406], [4.931, 10.427, 24.351], [10.242, 3.338, 20.299], [10.175, 8.028, 22.333], [4.716, 5.724, 18.849], [4.758, 1.503, 20.57], [1.397, 7.035, 20.678], [3.927, 1.748, 16.465], [1.165, 0.815, 18.767], [6.681, 10.755, 22.538], [8.434, 10.433, 24.349], [6.756, 3.046, 20.216], [3.181, 5.499, 22.539], [0.073, 7.498, 18.474], [6.72, 7.97, 20.257], [10.178, 10.754, 22.527], [1.759, 9.594, 19.848], [3.176, 2.778, 22.343], [0.109, 7.229, 14.344], [4.932, 1.37, 22.829], [10.181, 9.282, 23.917], [1.429, 1.366, 22.816], [10.17, 2.782, 22.337], [3.507, 10.778, 15.332], [5.089, 5.331, 16.899], [1.478, 1.739, 20.66], [8.43, 2.74, 24.3], [4.932, 6.618, 22.827], [3.684, 7.926, 15.937], [3.183, 9.28, 23.921], [6.692, 8.033, 22.342], [3.185, 8.026, 22.338], [3.183, 10.751, 22.53], [4.925, 5.179, 24.359], [6.711, 1.38, 19.056], [4.825, 6.921, 20.709], [1.431, 7.985, 24.286], [0.612, 0.411, 16.784], [1.427, 5.828, 18.761], [9.879, 6.924, 16.496], [8.441, 7.989, 24.299], [6.68, 5.506, 22.545], [5.643, 8.616, 12.523], [8.429, 1.374, 22.822], [1.43, 6.613, 22.82], [10.231, 8.345, 20.215], [4.924, 2.736, 24.304], [8.613, 6.989, 20.563], [4.936, 7.986, 24.297], [8.43, 5.183, 24.356], [10.18, 5.5, 22.535], [1.5, 4.335, 20.428], [6.686, 9.283, 23.927], [10.177, 4.029, 23.926], [1.432, 10.427, 24.341], [6.832, 9.562, 18.925], [3.378, 3.231, 15.335], [4.917, 9.368, 20.425], [4.446, 10.627, 18.022], [9.49, 10.52, 16.395], [6.676, 3.908, 12.364], [8.209, 5.299, 18.956], [8.681, 0.759, 15.06], [4.824, 3.621, 13.125], [6.061, 10.719, 14.102], [5.916, 1.836, 16.206], [0.431, 3.983, 11.619], [2.82, 1.963, 18.3], [5.343, 10.725, 19.368], [1.2, 6.056, 16.664], [8.308, 9.427, 20.73], [6.966, 1.376, 14.882], [3.132, 7.076, 18.716], [5.979, 7.732, 14.776], [2.222, 6.808, 14.658], [5.109, 6.911, 16.199], [2.608, 2.317, 11.822], [4.99, 4.036, 20.108], [8.471, 1.559, 20.665], [8.264, 10.693, 19.472], [7.322, 2.712, 13.97]]}, "run_times": ["melt and quench of 2 cells with the learned potential PET-MAD, 64 runs (170 atoms): 2,165 to 5,495 s each on 4 vCPUs (AMD EPYC, Intel Xeon).", "r²SCAN relaxation, 128 runs (170 atoms): 115 to 897 s each on 16 vCPUs (AMD EPYC, Intel Xeon).", "HSE06 single point, 4 runs (170 atoms): 672 to 1,406 s each on 16 vCPUs (AMD EPYC, Intel Xeon)."]}